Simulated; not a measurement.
{"formula": "Li2O", "space_group": "Fm-3m", "property": "the volume at which its energy is least, and the bulk modulus", "method": {"name": "AFQMC on the volume, starting from the crystal as relaxed in r²SCAN", "program": "Our DFT code; VASP 6.6.1", "by_quantity": ["bulk modulus: AFQMC, under hydrostatic pressure; in a supercell of 12 atoms, carried to the infinite crystal by the RPA", "volume: AFQMC; in a supercell of 12 atoms, carried to the infinite crystal by the RPA"], "in_general": "Auxiliary-field quantum Monte Carlo (AFQMC), without a constraint, in a supercell of up to 168 electrons, carried to the infinite crystal by Hartree–Fock and the random-phase approximation (RPA). It takes three volumes, without vibrations. For twelve simple crystals its volumes lay 0.9% above the measurements in Goldzak et al. (2022) on average, and r²SCAN's 1.2%. Its bulk moduli missed by 2% (at most 8%), and r²SCAN's by 3%. Our DFT code does the random walk, with harder atomic datasets than a ground state's, at their own cutoff. VASP gives Hartree–Fock and the RPA. Our own scripts choose the supercells, extrapolate in the basis and the k-mesh, and add the parts.", "caveats": ["Our DFT code calculated the energy by auxiliary-field quantum Monte Carlo (AFQMC) at 7.21, 7.97 and 8.81 Å³ per atom, in a supercell of 12 atoms at one k-point, with a basis made from PBEsol's orbitals. VASP carried it to the infinite crystal by the random-phase approximation (RPA) on Hartree–Fock orbitals.", "The errors are judged from the walk's noise, and from our tests on other crystals against measurements and in larger supercells."]}, "notes": ["Our DFT code calculated the energy by auxiliary-field quantum Monte Carlo (AFQMC) at 7.21, 7.97 and 8.81 Å³ per atom, in a supercell of 12 atoms at one k-point, with a basis made from PBEsol's orbitals. VASP carried it to the infinite crystal by the random-phase approximation (RPA) on Hartree–Fock orbitals.", "The errors are judged from the walk's noise, and from our tests on other crystals against measurements and in larger supercells. The curve's shape is r²SCAN's: the volume takes only its slope from AFQMC, and the bulk modulus its curvature too."], "structure": {"cell": {"a": 4.573}, "sites": [["Li", "8c", 0.25, 0.25, 0.25], ["O", "4a", 0, 0, 0]], "relaxed_in": "r²SCAN", "starting_structure": "a measured one from the Crystallography Open Database"}, "values": {"volume_by_AFQMC_in_Å³_per_atom": 8.05, "correction_by_AFQMC_to_the_volume_in_%": 1, "bulk_modulus_by_AFQMC_in_GPa": 88}, "notes_on_the_results": {"notes": ["Volume by AFQMC: 8.05 ± 0.11 Å³ per atom, with the atoms at rest, which is 1.0% larger than r²SCAN's 7.97. That makes a = 4.589 ± 0.020 Å. The difference is no more than the error, so it doesn't settle which volume is the larger.", "Bulk modulus by AFQMC: 88 ± 8 GPa, at that volume. On the same path r²SCAN gives 87 GPa, at its own volume.", "From the smallest volume to the largest, AFQMC's energy changes by −11 meV per atom, and r²SCAN's by −3. Of AFQMC's, Hartree–Fock gives 5, the RPA's correlation 9 and the walk −25.", "Found in the same way, and set against r²SCAN's, the volume with Hartree–Fock alone is about 1% smaller, and with the RPA on Hartree–Fock orbitals it is about 2% smaller."], "on_the_method": {"uncertainty_of_the_calculation": {"bulk modulus": "8.0 GPa", "volume": "0.11 Å³ per atom"}}}, "run_times": {"this_calculation": ["Our DFT code, PBEsol ground state (3 atoms, 150 k-points): 2 s on 4 vCPUs (Intel Xeon).", "Our DFT code, r²SCAN relaxation in a fixed cell, 3 runs (3 atoms, 12×12×12 k-mesh, 1 step): 2 s each on 4 vCPUs (Intel Xeon), summing to 6 s.", "Our DFT code, free-projection AFQMC energy with its PBEsol orbitals, 3 runs (12 atoms, 1 k-point, 32 correlated electrons, 104 orbitals): from 87 s (statistical error of 0.6 meV per atom) to 2.2 min (statistical error of 0.5 meV per atom) on 16 vCPUs, summing to 5.2 min."]}}